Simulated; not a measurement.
{"material": "amorphous Si₀.₆Ti₀.₄O₂ on AlGaAs₂", "family": "amorphous insulators on silicon, germanium and other cubic channels", "design": {"channel": "AlGaAs2", "host": "Si", "guest": "Ti", "share": 0.4, "nitrogen": 0}, "what": "one cell of amorphous Si₀.₆Ti₀.₄O₂", "formula": "Ti15O74Si22", "method": "Quenched from the melt with the learned potential PET-MAD, which also gave the vibrations, and relaxed with its cell in r²SCAN (our DFT code). The gap with vibrations is from one snapshot, so its difference from the gap at rest is noisy. A gap is at Γ. It passes over one filled level for every 20 anions, and up to as many empty ones that are spread over fewer than ten atoms. The optical permittivity is from r²SCAN in VASP.", "check_against_measurements": {"summary": "This method failed its check, against internal photoemission from one group on 12 channels and photoemission from seven groups on silicon. Between channels, a change in the insulator's conduction edge over the channel's valence edge was 0.68 eV off (root mean square), where 0.5 was allowed and predicting no change gives 0.70. A change of insulator was 0.69 eV off for electrons, against 0.64, and 0.87 for holes, against 0.92. Without silica, both were about twice as far off as predicting no change. Against internal photoemission, the conduction edges of insulators other than silica lay 0.5 eV too low on silicon, on average, and 0.5 eV too high on germanium. Barriers for holes were 0.7 eV too high on average, and Al₂O₃'s and HfO₂'s on silicon 0.9 to 2.3 eV too high. Nine of the alloy channels weren't compared, SiGe among them. The channel's gap, which the barrier for electrons subtracts, is unchecked, as are the density, the permittivity and the bonds.", "properties": {}}, "caveats": ["By our own rule, a cell is partly crystallised if its cations' strongest Bragg peak is over half a perfect crystal's. Glassy ones have 0.15 to 0.4 of it, and some lie between.", "The hybrid's gaps of these glasses can miss those of real films by about 2 eV either way. Silica's is 9.9 eV against a measured 8.9 (Afanas'ev and Stesmans, 2000)."], "quench_ps": 13.8, "partly_crystallised": false, "density_g_cm3": 2.511, "optical_permittivity_zz": 2.78, "gap_ev": {"r2scan": 4.112, "hse06": 5.418, "dielectric_dependent_pbe0": 7.341, "dielectric_dependent_pbe0_with_vibrations": 7.033}, "cations": {"Si": {"anions_around": 4.0, "median_bond_angstrom": 1.624}, "Ti": {"anions_around": 4.533, "median_bond_angstrom": 1.839}}, "largest_force_left_ev_angstrom": 0.048, "structure_from_learned_potential": {"lattice_angstrom": [[11.866, 0.0, 0.0], [0.0, 11.866, 0.0], [0.0, 0.0, 11.866]], "sites_fractional": [["Si", 0.0456, 0.2499, 0.4144], ["O", 0.3481, 0.5024, 0.6399], ["Ti", 0.1173, 0.5582, 0.1211], ["O", 0.1275, 0.5512, 0.2764], ["O", 0.5923, 0.4697, 0.6197], ["Si", 0.6683, 0.7583, 0.3183], ["Si", 0.5448, 0.4706, 0.0848], ["O", 0.8506, 0.0219, 0.2563], ["O", 0.3497, 0.2199, 0.3661], ["O", 0.1392, 0.8509, 0.8943], ["O", 0.4519, 0.24, 0.5674], ["Ti", 0.1829, 0.7068, 0.4349], ["Ti", 0.4711, 0.5412, 0.5603], ["O", 0.6999, 0.7131, 0.1938], ["O", 0.2167, 0.8724, 0.1097], ["O", 0.9881, 0.4512, 0.7301], ["O", 0.5466, 0.8266, 0.7615], ["O", 0.4816, 0.6863, 0.6006], ["O", 0.9142, 0.2501, 0.446], ["Si", 0.2104, 0.3128, 0.0614], ["O", 0.1136, 0.2183, 0.0738], ["O", 0.3191, 0.458, 0.8516], ["Si", 0.1352, 0.8026, 0.0229], ["Si", 0.7954, 0.5631, 0.4152], ["O", 0.9163, 0.5329, 0.3603], ["O", 0.4513, 0.2829, 0.7959], ["O", 0.6085, 0.3723, 0.1584], ["O", 0.2418, 0.1012, 0.2084], ["O", 0.5293, 0.9016, 0.5454], ["O", 0.8772, 0.1714, 0.0817], ["Ti", 0.6794, 0.9458, 0.9827], ["Ti", 0.9132, 0.3223, 0.7756], ["O", 0.4975, 0.0797, 0.7104], ["O", 0.7032, 0.4899, 0.3452], ["O", 0.82, 0.9618, 0.046], ["Si", 0.7216, 0.4247, 0.6106], ["Si", 0.8103, 0.2088, 0.5227], ["O", 0.4753, 0.5031, 0.4075], ["Ti", 0.8155, 0.0485, 0.7487], ["O", 0.0308, 0.0278, 0.1394], ["O", 0.8939, 0.344, 0.9282], ["O", 0.5389, 0.7188, 0.3434], ["Ti", 0.5753, 0.4226, 0.3084], ["Si", 0.0489, 0.5105, 0.3828], ["O", 0.4759, 0.5182, 0.1972], ["O", 0.3918, 0.6598, 0.7964], ["Si", 0.1105, 0.1312, 0.1799], ["Si", 0.894, 0.0431, 0.1281], ["Ti", 0.0595, 0.8734, 0.7638], ["Ti", 0.1433, 0.1513, 0.6603], ["O", 0.3665, 0.9018, 0.2976], ["Si", 0.333, 0.2028, 0.231], ["O", 0.3417, 0.7091, 0.2012], ["O", 0.69, 0.2508, 0.9995], ["Ti", 0.5953, 0.1886, 0.1096], ["Si", 0.4672, 0.2092, 0.4358], ["Si", 0.9343, 0.6742, 0.0121], ["O", 0.9985, 0.7919, 0.0463], ["Si", 0.2554, 0.9066, 0.6049], ["O", 0.1564, 0.4351, 0.0426], ["O", 0.0854, 0.596, 0.4834], ["O", 0.793, 0.5249, 0.5468], ["O", 0.3395, 0.8464, 0.6921], ["O", 0.2993, 0.2767, 0.9637], ["O", 0.0811, 0.3814, 0.4076], ["O", 0.1813, 0.8087, 0.5471], ["O", 0.7572, 0.6948, 0.4024], ["O", 0.8541, 0.1745, 0.648], ["O", 0.0613, 0.1897, 0.2936], ["O", 0.5575, 0.2931, 0.3796], ["O", 0.4489, 0.1881, 0.1634], ["O", 0.9686, 0.5805, 0.1063], ["O", 0.6194, 0.805, 0.009], ["Ti", 0.5884, 0.9559, 0.6839], ["O", 0.7234, 0.313, 0.5319], ["O", 0.6618, 0.8939, 0.3309], ["Ti", 0.4225, 0.6316, 0.3045], ["O", 0.1564, 0.9791, 0.6745], ["O", 0.3195, 0.984, 0.5141], ["O", 0.4804, 0.4055, 0.9854], ["O", 0.6909, 0.987, 0.8354], ["O", 0.1817, 0.5984, 0.7551], ["O", 0.7779, 0.3866, 0.7275], ["O", 0.9399, 0.9618, 0.7756], ["O", 0.0504, 0.2267, 0.7446], ["O", 0.1686, 0.7944, 0.3098], ["O", 0.837, 0.1626, 0.8566], ["O", 0.3227, 0.6522, 0.4242], ["O", 0.6703, 0.1488, 0.232], ["Si", 0.6801, 0.6951, 0.0601], ["Si", 0.2746, 0.8277, 0.2274], ["O", 0.9814, 0.6259, 0.8932], ["O", 0.1162, 0.1872, 0.5139], ["O", 0.2879, 0.1754, 0.6993], ["O", 0.5893, 0.0475, 0.044], ["Si", 0.3905, 0.3529, 0.8963], ["O", 0.7298, 0.985, 0.6364], ["Si", 0.4421, 0.7564, 0.7131], ["Si", 0.4237, 0.1929, 0.6944], ["Ti", 0.7184, 0.0409, 0.3271], ["Si", 0.3097, 0.5559, 0.761], ["O", 0.177, 0.6717, 0.0387], ["O", 0.0092, 0.7466, 0.7034], ["O", 0.2755, 0.3183, 0.1828], ["O", 0.6146, 0.5766, 0.0365], ["Si", 0.8218, 0.2344, 0.973], ["O", 0.7507, 0.1058, 0.4583], ["O", 0.5141, 0.0825, 0.4079], ["Ti", 0.0314, 0.5966, 0.7551], ["Ti", 0.4447, 0.9475, 0.4294], ["O", 0.8016, 0.6883, 0.0001]]}, "structure_after_r2scan": {"lattice_angstrom": [[12.043, -0.02, -0.101], [-0.02, 11.839, -0.266], [-0.101, -0.266, 11.695]], "sites_fractional": [["Si", 0.0479, 0.2463, 0.4129], ["O", 0.3533, 0.5014, 0.6499], ["Ti", 0.1159, 0.5639, 0.1281], ["O", 0.12, 0.5593, 0.2908], ["O", 0.5989, 0.4709, 0.63], ["Si", 0.6771, 0.7567, 0.3233], ["Si", 0.551, 0.4666, 0.0916], ["O", 0.8633, 0.0265, 0.2547], ["O", 0.3501, 0.2237, 0.3602], ["O", 0.1318, 0.8469, 0.8888], ["O", 0.4435, 0.2474, 0.5686], ["Ti", 0.1786, 0.6983, 0.4215], ["Ti", 0.4762, 0.537, 0.5724], ["O", 0.7083, 0.7058, 0.1976], ["O", 0.2201, 0.8689, 0.1029], ["O", 0.9908, 0.4397, 0.7208], ["O", 0.53, 0.843, 0.7679], ["O", 0.4813, 0.6846, 0.6094], ["O", 0.918, 0.2465, 0.4409], ["Si", 0.2073, 0.3153, 0.0587], ["O", 0.1136, 0.2189, 0.0682], ["O", 0.3299, 0.4747, 0.8688], ["Si", 0.1315, 0.8002, 0.0177], ["Si", 0.7978, 0.5669, 0.4305], ["O", 0.9163, 0.5307, 0.3773], ["O", 0.4469, 0.2918, 0.7957], ["O", 0.6146, 0.3718, 0.167], ["O", 0.2454, 0.1022, 0.1942], ["O", 0.5184, 0.8993, 0.5447], ["O", 0.88, 0.1723, 0.0829], ["Ti", 0.6794, 0.9395, 0.9755], ["Ti", 0.9138, 0.3169, 0.7764], ["O", 0.4939, 0.0871, 0.7086], ["O", 0.7034, 0.4922, 0.3608], ["O", 0.818, 0.9619, 0.0415], ["Si", 0.7277, 0.4314, 0.6207], ["Si", 0.8155, 0.2154, 0.5202], ["O", 0.4746, 0.5093, 0.414], ["Ti", 0.8122, 0.0467, 0.7402], ["O", 0.0335, 0.0262, 0.1244], ["O", 0.8971, 0.3411, 0.9325], ["O", 0.5474, 0.7231, 0.3457], ["Ti", 0.577, 0.4239, 0.3186], ["Si", 0.0478, 0.5078, 0.396], ["O", 0.4831, 0.5178, 0.2043], ["O", 0.3817, 0.6746, 0.8025], ["Si", 0.1144, 0.1297, 0.1703], ["Si", 0.8981, 0.0437, 0.1229], ["Ti", 0.0532, 0.8684, 0.7556], ["Ti", 0.1417, 0.1486, 0.6623], ["O", 0.3622, 0.8998, 0.2961], ["Si", 0.3355, 0.2043, 0.2222], ["O", 0.3484, 0.7031, 0.1956], ["O", 0.6941, 0.2506, 0.0029], ["Ti", 0.5966, 0.1859, 0.1057], ["Si", 0.4632, 0.2125, 0.4357], ["Si", 0.9347, 0.6695, 0.0071], ["O", 0.997, 0.7903, 0.0423], ["Si", 0.2441, 0.9067, 0.5972], ["O", 0.151, 0.437, 0.0493], ["O", 0.0932, 0.5911, 0.4999], ["O", 0.7954, 0.5368, 0.565], ["O", 0.3268, 0.8431, 0.6814], ["O", 0.2909, 0.2838, 0.955], ["O", 0.0821, 0.3782, 0.4066], ["O", 0.1693, 0.8135, 0.5281], ["O", 0.7631, 0.6982, 0.4127], ["O", 0.8573, 0.1804, 0.6469], ["O", 0.0674, 0.1838, 0.2898], ["O", 0.5561, 0.2948, 0.3865], ["O", 0.4513, 0.1884, 0.1579], ["O", 0.9706, 0.5819, 0.1049], ["O", 0.6259, 0.7985, 0.0113], ["Ti", 0.581, 0.9622, 0.6821], ["O", 0.7353, 0.3239, 0.5303], ["O", 0.6797, 0.8926, 0.3314], ["Ti", 0.4284, 0.637, 0.3085], ["O", 0.1489, 0.9779, 0.673], ["O", 0.3098, 0.9894, 0.5159], ["O", 0.4816, 0.3939, 0.9967], ["O", 0.6956, 0.9786, 0.8275], ["O", 0.1803, 0.5894, 0.76], ["O", 0.7814, 0.39, 0.7378], ["O", 0.9315, 0.9543, 0.7601], ["O", 0.0516, 0.22, 0.7531], ["O", 0.1684, 0.7821, 0.2925], ["O", 0.8342, 0.1596, 0.8551], ["O", 0.3221, 0.6632, 0.4204], ["O", 0.6696, 0.1393, 0.2272], ["Si", 0.6852, 0.6889, 0.0613], ["Si", 0.276, 0.8198, 0.2199], ["O", 0.9771, 0.6193, 0.8845], ["O", 0.1148, 0.1862, 0.5154], ["O", 0.2855, 0.1751, 0.7007], ["O", 0.5892, 0.0453, 0.0309], ["Si", 0.3879, 0.3589, 0.9008], ["O", 0.7167, 0.9967, 0.6263], ["Si", 0.4319, 0.764, 0.7154], ["Si", 0.4179, 0.198, 0.6936], ["Ti", 0.7306, 0.0387, 0.3209], ["Si", 0.3102, 0.561, 0.7698], ["O", 0.1699, 0.6688, 0.0358], ["O", 0.0105, 0.7372, 0.6946], ["O", 0.2788, 0.32, 0.1784], ["O", 0.6181, 0.5693, 0.0384], ["Si", 0.8235, 0.2342, 0.9752], ["O", 0.7496, 0.1134, 0.4542], ["O", 0.5057, 0.0836, 0.4132], ["Ti", 0.0327, 0.5868, 0.7458], ["Ti", 0.4331, 0.9523, 0.4323], ["O", 0.803, 0.6795, 0.9984]]}, "run_times": ["r²SCAN and HSE06 on the channel's crystal in our DFT code (8 atoms): 41 s on 16 vCPUs (AMD EPYC).", "melt, quench and vibrations of the glass with PET-MAD, 6 runs (111 atoms): 844 to 1,694 s each on 4 vCPUs (AMD EPYC, Intel Xeon).", "r²SCAN relaxation of the glass in our DFT code, 6 runs (111 atoms): 128 to 650 s each on 16 vCPUs (AMD EPYC).", "levels of the glass in our DFT code, once with HSE06 and twice with dielectric-dependent PBE0, 6 runs (111 atoms): 292 to 588 s each on 16 vCPUs (AMD EPYC, Intel Xeon).", "melt and quench of the insulator on the channel with PET-MAD, 10 runs (241 atoms): 1,156 to 1,489 s each on 16 vCPUs (AMD EPYC).", "r²SCAN relaxation of the stack in our DFT code, 10 runs (241 atoms): 225 to 850 s each on 16 vCPUs (Intel Xeon)."]}